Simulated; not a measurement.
{"formula": "NaGeNbO5", "space_group": "P2_1/c", "property": "electric field gradients and quadrupole couplings", "method": {"name": "r²SCAN", "program": "dft", "known_error": "In our tests on 74 crystals, 83 quadrupole couplings of various elements lay typically 10% from the measured ones, and within 25% four times in five, though small ones can be far off."}, "notes": ["The gradients are for atoms at rest. Vzz is the tensor's principal value of largest size. A coupling is the size of eQVzz/h, for the isotope's tabulated quadrupole moment Q (Stone, IAEA, INDC(NDS)-0833, 2021). A site's number counts its element's sites in the structure's order.", "The remaining notes are on the crystal's structure and ground state.", "In a wide-gap oxide of Ti, V, Nb, Ta, Mo or W, the gap in r²SCAN is typically 0 to 15% below the measured edge of absorption, by our tests."], "caution": "Some of these results are doubtful; see the notes after them.", "values": {"sites": {"Na": {"Vzz_1e21_V_per_m2": 1.23, "asymmetry": 0.29, "Vzz_axis": "at 78° to its shortest bond (to O)", "isotope": "23Na", "quadrupole_coupling_size_MHz": 3.1, "highest_NQR_line_MHz": 1.57}, "Ge": {"Vzz_1e21_V_per_m2": 2.04, "asymmetry": 0.99, "isotope": "73Ge", "quadrupole_coupling_size_MHz": 9.68, "highest_NQR_line_MHz": 1.48}, "Nb": {"Vzz_1e21_V_per_m2": 4.31, "asymmetry": 0.55, "isotope": "93Nb", "quadrupole_coupling_size_MHz": 33.3, "highest_NQR_line_MHz": 5.42}, "O1": {"Vzz_1e21_V_per_m2": 9.11, "asymmetry": 0.17, "isotope": "17O", "quadrupole_coupling_size_MHz": 5.64, "highest_NQR_line_MHz": 1.68}, "O2": {"Vzz_1e21_V_per_m2": 9.26, "asymmetry": 0.18, "isotope": "17O", "quadrupole_coupling_size_MHz": 5.73, "highest_NQR_line_MHz": 1.71}, "O3": {"Vzz_1e21_V_per_m2": 1.19, "asymmetry": 0.84, "isotope": "17O", "quadrupole_coupling_size_MHz": 0.734, "highest_NQR_line_MHz": 0.199}, "O4": {"Vzz_1e21_V_per_m2": 8.74, "asymmetry": 0.15, "isotope": "17O", "quadrupole_coupling_size_MHz": 5.41, "highest_NQR_line_MHz": 1.62}, "O5": {"Vzz_1e21_V_per_m2": 8.25, "asymmetry": 0.12, "isotope": "17O", "quadrupole_coupling_size_MHz": 5.11, "highest_NQR_line_MHz": 1.53}}}, "structure": {"cell": {"a": 6.793, "b": 8.91, "c": 7.529, "beta": 115.27}, "sites": [["Na", "4e", 0.2406, 0.0813, 0.2056], ["Ge", "4e", 0.2458, 0.0634, 0.7478], ["Nb", "4e", 0.2596, 0.7389, 0.9797], ["O", "4e", 0.0459, 0.1805, 0.5816], ["O", "4e", 0.1517, 0.5494, 0.3862], ["O", "4e", 0.2533, 0.6784, 0.7475], ["O", "4e", 0.3619, 0.5467, 0.125], ["O", "4e", 0.4367, 0.189, 0.9094]], "relaxed_in": "r²SCAN", "starting_structure": "a measured one from the Crystallography Open Database"}, "ground_state": {"method": "r²SCAN", "program": "dft", "energy_above_hull_meV_per_atom": 0, "magnetic_order": "none"}, "notes_on_the_results": {"notes": ["Where the asymmetry is near 1, Vzz's sign and axis say little."]}, "run_times": {"this_property": ["r²SCAN single point with electric field gradients (32 atoms, 90 k-points): 15 s on 16 vCPUs (AMD EPYC)."]}}